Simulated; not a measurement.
{"formula": "Bi2Pt2O7", "space_group": "Fd-3m", "property": "relaxed structure and formation energy", "method": {"name": "r²SCAN", "program": "dft", "known_error": "On oxides and halides in our tests, it missed measured formation enthalpies by 0.07 eV per atom and volumes by 1% on average. Its competing phases and elements may have used any of our builds. Put on one zero, their energies agreed within 0.13 meV per atom in nine of ten, but about one magnetic run in fifty ended in another state."}, "notes": ["A learned potential took the relaxation's first steps, and DFT finished it. No distortion of lower symmetry was looked for, except any that an order of spins or orbitals brings, so the crystal may be unstable against one.", "The values with spin–orbit coupling rest on a further run, with no atom moved. All the others leave it out. In our tests on four compounds of Pb, formation energies lay 0.12 eV per atom below measured enthalpies on average without the coupling, and 0.03 below with it.", "The hull is built from a list of measured and predicted phases of these elements, in the same method. Most of those were relaxed by a learned potential and then loosely by DFT, which in a few left the potential's cell as it was.", "In our tests the cohesive energies of 22 transition metals missed by 0.4 eV per atom on average, and a compound carries its elements' errors in proportion.", "Without spin–orbit coupling, which lowers free atoms of Tl, Pb, Bi and Po, the cohesive energy is too high.", "A label such as O1 counts that element's sites, in the structure's order.", "The formation energy is relative to rhombohedral Bi, fcc Pt and O₂ molecules.", "Our list of phases has no other structure of this formula, so none was compared.", "Its two gaps alone don't show whether spin–orbit coupling has inverted the bands.", "With spin–orbit coupling a gap in r²SCAN is usually too narrow, unless the bands are inverted, so it needn't be nearer the real one than the gap without."], "caution": "Some of these results are doubtful; see the notes after them.", "structure": {"origin_choice": 2, "cell": {"a": 10.423}, "sites": [["Bi", "16c", 0, 0, 0], ["Pt", "16d", 0.5, 0.5, 0.5], ["O", "8a", 0.125, 0.125, 0.125], ["O", "48f", 0.4183, 0.125, 0.125]], "relaxed_in": "r²SCAN", "before_relaxation": {"source": "a calculated one from the Materials Project", "space_group": "Fd-3m", "origin_choice": 2, "cell": {"a": 10.425}, "sites": [["Bi", "16c", 0, 0, 0], ["Pt", "16d", 0.5, 0.5, 0.5], ["O", "8a", 0.125, 0.125, 0.125], ["O", "48f", 0.4173, 0.125, 0.125]]}}, "values": {"formation_energy_eV_per_atom": -0.978, "energy_above_hull_meV_per_atom": 11, "cohesive_energy_eV_per_atom": 4.23, "band_gap_eV": 1.03, "gap_is_direct": false, "least_direct_gap_eV": 1.17, "density_g_per_cm3": 10.79, "volume_Å3_per_atom": 12.87, "magnetic_order": "none", "formation_energy_with_spin_orbit_eV_per_atom": -0.904, "band_gap_with_spin_orbit_eV": 0.78, "least_direct_gap_with_spin_orbit_eV": 0.87, "dimensions_of_bonding": 3, "is_polar": false, "nearest_neighbours_Å": {"Pt–O": 2.03, "Bi–O": 2.26}, "neighbours": {"Bi": "8 O (2 at 2.26 and 6 at 2.54 Å, the nearest two 180° apart)", "Pt": "6 O at 2.03 Å [PtO₆ octahedron, angles 83 to 97°]", "O1": "4 Bi at 2.26 Å", "O2": "2 Pt at 2.03 Å (130° apart) and 2 Bi at 2.54 Å"}, "shortest_distances_of_other_pairs_Å": {"Bi–Bi": 3.69, "Bi–Pt": 3.69, "Pt–Pt": 3.69}, "lowest_mixture_of_other_formulas": [{"formula": "Bi3Pt3O11", "space_group": "Pn-3", "share_of_atoms": 0.843, "formation_energy_eV_per_atom": -0.992, "structure_is_from": "the Materials Project"}, {"formula": "BiPt2O4", "space_group": "I4_1/a", "share_of_atoms": 0.116, "formation_energy_eV_per_atom": -0.863, "structure_is_from": "our own calculations"}, {"formula": "Bi2O3", "space_group": "P2_1/c", "share_of_atoms": 0.041, "formation_energy_eV_per_atom": -1.284, "structure_is_from": "the Materials Project"}], "energy_above_that_mixture_meV_per_atom": 11}, "measured": ["Measured at an unlisted temperature: a = 10.371 Å (Beck and Kemmler-Sack, Journal of the Less-Common Metals 135, 257, 1987; COD 1529610). The relaxed volume is 1.5% larger. Only the cell is compared, since that entry's coordinates are uncertain.", "Measured: volume 12.68 Å³/atom (diffraction)."], "notes_on_the_results": {"notes": ["Through its 8 O, Bi shares edges with 6 Bi and 6 Pt. Through its 6 O, Pt shares edges with 6 Bi, and corners with 6 Pt (Pt–O–Pt 130°).", "The relaxed crystal is itself among the listed phases, one from the Materials Project, and the Materials Project or the COD lists a sample in its space group.", "No moments survive from a start with parallel spins.", "The band gap is indirect, from Γ to X. The least direct gap lies at Γ.", "In our tests on compounds of Rh, Ir, Pd, Pt or Au with oxygen or a halogen, so narrow a gap in r²SCAN was typically 45 to 65% narrower than HSE06's, which may itself be too wide."]}, "run_times": {"relaxation_and_ground_state": ["The learned potential PET-MAD, first guess at the structure, which DFT may not use (22 atoms): 10 s on 4 vCPUs (Intel Xeon).", "r²SCAN single point, 3 runs (22 atoms): from 14 s (3×3×3 k-mesh) to 21 s (5×5×5 k-mesh) on 4 vCPUs (Intel Xeon), summing to 55 s.", "r²SCAN relaxation (22 atoms, 3×3×3 k-mesh, 4 steps): 6 s on 4 vCPUs (AMD EPYC).", "r²SCAN single point with band energies, 3 runs (22 atoms, 3×3×3 k-mesh): from 8 s (bands at 6 k-points) to 20 s (bands at 21 k-points) on 4 vCPUs, summing to 37 s.", "r²SCAN+SOC single point with band energies, 2 runs (22 atoms, 3×3×3 k-mesh): 10 s (bands at 8 k-points) and 10 s (with a search for the band edges over many further k-points) on 16 vCPUs (AMD EPYC).", "Together these used 13 vCPU-minutes."]}}